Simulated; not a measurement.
{"formula": "KLaTe2", "space_group": "R-3m", "property": "point defect", "of": {"defect": "Nd on La's site"}, "method": {"name": "HSE06 supercell at one k-point, with the atoms held where r²SCAN+rVV10 left them after a search in PBEsol, and corrected for its size, with the 4f electrons of Nd held in the core, as many as Nd³⁺ has", "program": "VASP 6.6.1, with our DFT code for the band gap and the permittivities, and pydefect 0.10.1 for the correction", "known_error": "This sort of defect wasn't checked systematically, but donors' levels deeper than 0.1 eV were 0.3 eV from measured ones on average, and anion vacancies' 0.5 eV; any level at which the 4f shell of Nd gains or loses an electron is missing, and so is any charge that needs one."}, "notes": ["Charges from +2 to −2 were calculated, in a supercell of 48 atoms whose images lie 12.7 Å apart. There, at one mean-value k-point, away from Γ, VASP relaxed 16 defect structures with PBEsol, and then, with r²SCAN+rVV10, the best at each charge that the defect held. A relaxation stops, often at its first step in the second functional, once it is predicted to gain under 4 meV more in the first or 8 meV in the second, and that gain is counted. One that runs out of steps may have up to 50 meV left. The size correction (after Kumagai and Oba) uses a static permittivity of 7.5 to 13.7 by axis.", "An electron that might trap itself beside it wasn't sought. Only the nearest neighbours are listed, so longer bonds may be left out.", "The remaining notes are on the crystal's structure and ground state.", "The gap in r²SCAN+rVV10 is typically 20 to 30% too narrow, by our tests.", "With spin–orbit coupling a gap in r²SCAN+rVV10 is usually too narrow, so it needn't be nearer the real one than the gap without."], "caution": "Some of these results are doubtful; see the notes after them.", "values": {"host_band_gap_eV": 2.2, "stable_charges": [0], "transition_levels": []}, "structure": {"cell": {"a": 4.686, "c": 24.219}, "sites": [["K", "3a", 0, 0, 0], ["La", "3b", 0, 0, 0.5], ["Te", "6c", 0, 0, 0.2402]], "relaxed_in": "r²SCAN+rVV10", "starting_structure": "a measured one from the Crystallography Open Database"}, "ground_state": {"method": "r²SCAN+rVV10", "program": "our DFT code", "energy_above_hull_meV_per_atom": 0, "magnetic_order": "none"}, "notes_on_the_results": {"notes": ["VASP then ran HSE06 on one of the defect's structures and on the perfect cell, with the atoms held. Those are the states that were stable in r²SCAN or might become so, and the hybrid hasn't tested any other charge. The valence-band top is the perfect cell's highest level, moved by r²SCAN's step from its k-point to the true top, and the gap of 2.2 eV is HSE06's by our DFT code. These values leave out spin–orbit coupling, which narrows the ground state's gap by 0.25 eV.", "The defect is neutral at every Fermi level, with no level found in the gap. No positive state was found to be stable in the gap. No negative state was found to be stable in the gap.", "Counting from the valence-band top, the study from r²SCAN+rVV10's energies, in the same gap, has no level in the gap.", "At a charge of 0, it has 6 Te at 3.20 Å, where La had 6 Te at 3.24 Å.", "The 4f electrons of Nd are held in the core, so any band edge, level or trapping that they would bring is left out. Much of the conduction-band bottom lies on La, whose 4f levels r²SCAN+rVV10 misplaces, so the defect's levels are less sure than usual."]}, "run_times": {"this_property": ["Our DFT code, r²SCAN single point, 2 runs (4 atoms): 5 s (64 k-points) and 7 s (256 k-points) on 4 vCPUs (AMD EPYC).", "Our DFT code, r²SCAN single point with band energies, 2 runs (4 atoms, 64 k-points): 5 s (bands at 13 k-points) and 7 s (bands at 48 k-points) on 4 vCPUs (AMD EPYC).", "Our DFT code, HSE06 single point with band energies (4 atoms, 64 k-points, bands at 1 k-point): 24 s on 16 vCPUs (AMD EPYC).", "Our DFT code, r²SCAN single point with band energies (4 atoms, 108 k-points, bands at 4 k-points): 6 s on 4 vCPUs (AMD EPYC).", "Our DFT code, r²SCAN DFPT Γ-point phonons, permittivity and Born charges with their ground state (4 atoms, 108 k-points, further k-points of its own for the field's response): 29 s on 4 vCPUs (AMD EPYC).", "pydefect, finite-size charge corrections, 17 runs: 2 to 5 s each on 4 vCPUs (AMD EPYC), summing to 46 s.", "Its runs, timed or not, include those on the perfect crystal, and the semilocal search for the defect's structures."]}}